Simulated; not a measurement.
{"title": "A matched pair for the selective deposition of Mo: MoCl₅, with iPrOH as the inhibitor, on Mo(110) and on Si₃N₄", "precursor": "MoCl₅ [molybdenum pentachloride]", "inhibitor": "iPrOH [isopropanol]", "co-reactant": "H₂ [hydrogen]", "series": ["Selective deposition: MoCl₅ [molybdenum pentachloride], after each inhibitor, on two surfaces. The first is bare Mo(110), and the second is amorphous Si₃N₄ with 4.3 NH₂ and 4.3 NH per nm²"], "method": "Plane-wave PAW DFT, on periodic slabs. Learned potentials quenched any glass and proposed the poses and paths, and r²SCAN+rVV10 refined the lowest, so it gives the structures, bond lengths and charges. The other functionals' energies are single points on those structures, with hybrids only where the slab has a gap. A lower pose or path may exist, and only a few sorts of first reaction were searched. On a layer those were up to three sorts at what is left of the surface, and one attack on the inhibitor.", "known_errors": "Such calculations failed our test of whether they predict a measured selectivity. A kinetic rule, which we fixed beforehand, turned their energies into a call of growth on one surface, on the other, or with no selectivity. It was right for 22 of 50 published cases (44%), where always saying “no selectivity” is right for 25. Of the 25 selective cases it got 6 and had 3 backwards, and it called 9 of the other 25 selective. Where all the functionals agreed it was right for 19 of 38. On 24 further cases it got 11, as does that same guess. This tests the slabs, the energies and that rule together, and says nothing of any one energy's accuracy. The simpler comparisons of rates that are given here weren't tested themselves, and neither they nor the methods' agreement should be read as a forecast of whether or where a film grows. Each surface is one small, ideal patch, which is taken to stay as it is. A rate is that of the most reactive site that was found, however scarce, so a face with few such sites can seem as reactive as one with many. Steps, grain boundaries, dirt, later reactions, the precursor's decomposition in the gas and the growth of nuclei are left out, so a ratio of first steps' rates isn't a film's selectivity. This method's transition states missed our check against measurements: r²SCAN+rVV10 put 18 of 19, mostly of small molecules on silicon and metals, lower against the gas than experiments do, and was off by 0.38 eV on average (76% of their mean size, or 3.7 decades in a rate at 250 °C), and rev-vdW-DF2 by 0.30 eV (59%). A second check judged r²SCAN+rVV10's mean errors by pass marks that we fixed beforehand. Its measurements are mostly of small molecules, and its desorptions mostly of weakly bound ones, near 200 K. The 55 free-energy barriers to desorption from metals were 22% off, mostly too high, which passes, but is no better than guessing one value for all (rev-vdW-DF2 was 30% off, mostly too low, and misses). Without Au and Ag r²SCAN+rVV10's error is 32%, which would miss. The 31 on bare oxides and graphite were 18% off, which passes (rev-vdW-DF2 was 29% off, and misses). The 20 prefactors of desorption were 1.5 decades off, mostly too high, which only just passes, but is no better than guessing one value for all. The 16 free-energy barriers to a first reaction on metals were 26% off, mostly too low, which misses (rev-vdW-DF2 was 26% off, mostly too low, and misses). The 14 free-energy barriers to a layer's decomposition on metals were 51% off, mostly too high, which misses, and is no better than guessing one value for all (rev-vdW-DF2 was 50% off, and misses). The worst was four times too high, in a perfect layer that left its fragments no free site, and 3 more layers gave no value. The 10 chances that a precursor reacts at a collision were 4.2 decades off, too high in 8, which misses, and is no better than guessing one value for all (rev-vdW-DF2 was 4.0 decades off, too high in 8, and misses). About half of those references are our estimates from the dose that saturates a face, whereas the calculation is for its best site. The 12 chances that H₂ or CH₄ reacts at a collision with a metal were 1.6 decades off, too high in 12, which passes (rev-vdW-DF2 was 1.0 decades off, too high in 10, and passes). The 43 full layers' densities were 27% off, which misses. On metals the outcome was right for 42 of 43 molecules that react on heating, and 18 of 27 that leave whole, which misses. Another 5 of its slowest cases hadn't ended. No rate was checked for a precursor of Mo, Ru or Hf, on a native oxide, or for any precursor on a layer. The Si₃N₄ slab isn't in its lowest form. The values here count from the slab as it was prepared, unless they say otherwise.", "definitions": "Energies are electronic ones, in eV, with no zero-point term. A binding energy, a top and a reaction energy count from the surface and the molecule apart, and are negative where they lie lower. A reaction's top is its highest saddle, or what stands in for one, and its products may lie higher still. Its barrier is that top above the whole molecule's bound state, as it's given. No barrier was searched between that state and the gas or a path's start, so the desorption barrier is taken as the binding's size. A reaction's values are those of the site where its path was followed, and its product may lie lower at another. A table of the fastest reaction's rates takes each method's own fastest at each temperature. But on a layer each reaction's way in from the gas was followed too, and gives the top where it's the harder step. A layer's loss counts from the intact layer, with any co-reactant apart. It's that of one of the better-held molecules, so a weaker one may go sooner, and the last ones later. A method that has no value for it is given r²SCAN+rVV10's in the fates. Those and the uptakes are a freshly dosed layer's, before any co-reactant. A star marks what is bound to the surface, and ·H a molecule or ligand that has taken up a hydrogen.", "rates": {"about": "Rates are by transition-state theory, from each named method's energies on r²SCAN+rVV10's structures, with a value for each temperature. The spread is the range of the methods' logarithms. rev-vdW-DF2 and optB88-vdW are close kin, so their agreement shows little. Gases are ideal, with their translation, rigid rotation, symmetry number and spin. Calculated vibrations are r²SCAN+rVV10's harmonic ones, of the whole molecule and of the surface's light atoms that it engages. A small imaginary one counts as real, and any under 50 cm⁻¹ is raised to that. Vibrations from the clean face are r²SCAN+rVV10's harmonic ones for the same sort of state without the inhibitor, so they leave out any entropy that crowding takes. Estimated vibrations come from a rule of ours, which turns a gas's rigid motions into soft vibrations and is fitted to calculated ones, so their prefactors are only typical ones. On 919 calculated states, most of them outside that fit, it misses the free energy's thermal part by 12% on average (about 13-fold in a rate at 280 °C), and by far more with bulky ligands, so it's shifted to match a like calculated state where there is one. Every site is taken to cover 0.2 nm², to match the calculated one, to ignore its neighbours and to trap each molecule that strikes it while it's empty. Desorption follows from that by detailed balance. “At once” marks a constant over kT/h, about 10¹³ s⁻¹, where this theory fails and no spread is given. A reaction's rate is how fast an unreacted site is converted for good, if that were its only reaction. A product can fall back until its by-product leaves, or until a further step uses it up, which is assumed to take a second. Only the time that a site spends unreacted is counted, so a rate can exceed that step's. A reaction with no barrier, whose product lies below the bound molecule, is taken straight from the gas, with no wait as that molecule, so its rate is an upper limit. A layer's group that leaves as a molecule counts as lost only once it's in the gas. An H atom that splits off an arriving molecule on a metal is assumed not to return. The rate includes the wait for a molecule, so it can't exceed the collisions, and methods that all reach that limit may still differ on the barrier. Tunnelling, other conformers and a weakly bound molecule's free gliding are left out, so the spread isn't the whole error. These are single steps on an ideal face, and not rates of growth.", "celsius": [250, 400, 550], "pressures_Pa": {"inhibitor": 100, "co-reactant": 100}}, "surfaces": {"Mo(110)": {"is": "bare Mo(110)", "work_function_eV": {"r²SCAN+rVV10": 4.74}}, "Si₃N₄": {"is": "amorphous Si₃N₄ with 4.3 NH₂ and 4.3 NH per nm²", "note": "This is one patch of 1.2 nm² of one glass, whose sites differ from each other and from other patches'. Its top has tetrahedra that share an edge, which may be unusually reactive.", "slab's_band_edges_from_the_vacuum_eV": {"r²SCAN+rVV10": {"highest_filled": -4.53, "lowest_empty": -0.76}, "HSE06-D3(BJ)": {"highest_filled": -5.15, "lowest_empty": -0.75}}}}, "precursor_on_the_clean_surfaces": {"Mo(110)": {"cell": "1.12 nm², 64 atoms before the gas, 3×3 k-points and 510 eV", "doubts": ["Some of these results are doubtful; see the notes after them."], "whole_molecule": {"held_by": "4 bonds between its Mo and the face's Mo and 8 bonds between its Cl and the face's Mo", "shortest_distances_Å": {"its Mo to the face's Mo": 2.58, "its Cl to the face's Mo": 2.41}, "its_most_stretched_bond": "Mo–Cl, by 16%", "bader_charge_of_the_bound_molecule_e": -1.8, "binding_energy_eV": {"r²SCAN+rVV10": -6.78, "rev-vdW-DF2": -6.31, "optB88-vdW": -6.23, "spread": "0.55 eV (8%)"}, "vibrations": "calculated", "desorption": {"log10_prefactor_per_second_at_400_C": 17.4, "log10_rate_constant_per_second": {"r²SCAN+rVV10": [-46.6, -32.3, -23.3], "rev-vdW-DF2": [-42.0, -28.8, -20.4], "optB88-vdW": [-41.3, -28.2, -19.9], "spread": [5.3, 4.1, 3.4]}}}, "fastest_reaction_by_r²SCAN+rVV10_at_400_C": {"equation": "MoCl₅ → MoCl₄* + Cl*", "doubts": ["Some of these results are doubtful; see the notes after them."], "sort": "scission of its Mo–Cl bond", "bader_charge_of_the_gas's_atoms_at_its_end_e": -2.19, "reaction_energy_eV": {"r²SCAN+rVV10": -7.56, "rev-vdW-DF2": -6.98, "optB88-vdW": -6.85, "spread": "0.71 eV (9%)"}, "vibrations": "calculated", "notes_on_the_results": {"doubts": ["No barrier was found on the path to its product, so its rate is an upper limit."]}}, "notes_on_the_results": {"doubts": ["The search for poses also met a reacted state (MoCl₅ → MoCl₃* + Cl* + Cl*) at about -7.7 eV in r²SCAN+rVV10, below the bound molecule and every product on the surface that is given. No path to it is given, so the molecule may be held more firmly than these values and rates suggest."]}}, "Si₃N₄": {"cell": "1.16 nm², 105 atoms before the gas, 1×1 k-points and 510 eV", "doubts": ["Some of these results are doubtful; see the notes after them."], "whole_molecule": {"held_by": "1 bond between its Mo and the face's N and 2 hydrogen bonds between its Cl and the face's H", "shortest_distances_Å": {"its Mo to the face's N": 1.88, "its Cl to the face's H": 2.08}, "its_most_stretched_bond": "Mo–Cl, by 10%", "bader_charge_of_the_bound_molecule_e": -0.68, "binding_energy_eV": {"r²SCAN+rVV10": -2.49, "rev-vdW-DF2": -2.27, "optB88-vdW": -2.47, "HSE06-D3(BJ)": -2.83, "spread": "0.56 eV (22%)"}, "vibrations": "calculated", "desorption": {"log10_prefactor_per_second_at_400_C": 18.3, "log10_rate_constant_per_second": {"r²SCAN+rVV10": [-4.3, 0.8, 3.9], "rev-vdW-DF2": [-2.2, 2.4, 5.2], "optB88-vdW": [-4.1, 0.9, 4.1], "HSE06-D3(BJ)": [-7.5, -1.8, 1.9], "spread": [5.3, 4.2, 3.3]}}}, "fastest_reaction_by_r²SCAN+rVV10_at_400_C": {"equation": "N–H* + MoCl₅ → N–MoCl₄* + HCl", "sort": "exchange of its Cl with the face's N–H", "lengths_at_its_top_Å": {"N–H, parting": 3.25, "Mo–Cl, parting": 3.53, "Mo–N, forming": 1.92}, "vibrations": "calculated", "log10_prefactor_per_second_at_400_C": 12.4, "notes_on_the_results": {"doubts": ["At its path's end the HCl has given its proton to another atom, so its desorption energy includes its forming again."]}}, "other_reactions": [{"equation": "MoCl₅ → MoCl₅*, with new covalent bonds", "r²SCAN+rVV10": {"reaction_energy_eV": -1.59}, "notes_on_the_results": {"doubts": ["At 400 °C its product mostly falls back."]}}], "notes_on_the_results": {"doubts": ["One of the face's protons moved to, or well towards, another atom under the bound molecule. The binding includes that, and no barrier to it was searched for."]}}}, "inhibitor_on_the_clean_surfaces": {"Mo(110)": {"cell": "1.12 nm², 64 atoms before the gas, 3×3 k-points and 540 eV", "whole_molecule": {"held_by": "2 bonds between its O and the face's Mo", "shortest_distances_Å": {"its O to the face's Mo": 2.34}, "its_most_stretched_bond": "C–O, by 4%", "bader_charge_of_the_bound_molecule_e": -0.05, "binding_energy_eV": {"r²SCAN+rVV10": -1.21, "rev-vdW-DF2": -1.03, "optB88-vdW": -1.08, "spread": "0.18 eV (15%)"}, "vibrations": "calculated", "desorption": {"log10_prefactor_per_second_at_400_C": 16.6, "log10_rate_constant_per_second": {"r²SCAN+rVV10": [6.1, 8.4, 9.9], "rev-vdW-DF2": [7.8, 9.7, 11.0], "optB88-vdW": [7.3, 9.4, 10.7], "spread": [1.7, 1.3, 1.1]}}}, "fastest_reaction_by_r²SCAN+rVV10_at_400_C": {"equation": "iPrOH → OiPr* + H*, by O–H scission", "sort": "scission of its O–H bond", "lengths_at_its_top_Å": {"O–H, parting": 1.18}, "bader_charge_of_the_gas's_atoms_at_its_end_e": -1.14, "barrier_eV": {"r²SCAN+rVV10": 0.3, "rev-vdW-DF2": 0.28, "optB88-vdW": 0.31, "spread": "0.03 eV (10%)"}, "top_eV": {"r²SCAN+rVV10": -0.91, "rev-vdW-DF2": -0.75, "optB88-vdW": -0.77, "spread": "0.16 eV (18%)"}, "vibrations": "calculated", "log10_prefactor_per_second_at_400_C": 13.0}, "log10_rate_of_the_fastest_reaction_per_site_per_second": {"r²SCAN+rVV10": [5.5, 5.4, 5.4], "rev-vdW-DF2": [5.5, 5.4, 5.4], "optB88-vdW": [5.5, 5.4, 5.4], "spread": [0.0, 0.0, 0.0]}, "other_reactions": [{"equation": "iPrOH → C₃H₇O* + H*, by C–H scission", "doubts": ["Some of these results are doubtful; see the notes after them."], "r²SCAN+rVV10": {"top_eV": -0.51}, "notes_on_the_results": {"doubts": ["Its reaction energy is that of a lower form of the product, to which no way was calculated."]}}]}, "Si₃N₄": {"cell": "1.16 nm², 105 atoms before the gas, 1×1 k-points and 540 eV", "whole_molecule": {"held_by": "1 hydrogen bond between its H and the face's N and 2 hydrogen bonds between its O and the face's H", "shortest_distances_Å": {"its H to the face's N": 1.92, "its O to the face's H": 1.97}, "bader_charge_of_the_bound_molecule_e": -0.03, "binding_energy_eV": {"r²SCAN+rVV10": -0.91, "optB88-vdW": -0.95, "HSE06-D3(BJ)": -0.92, "ωB97M-V": -0.89}, "vibrations": "calculated", "desorption": {"log10_prefactor_per_second_at_400_C": 16.7, "log10_rate_constant_per_second": {"r²SCAN+rVV10": [9.1, 10.8, 11.9], "rev-vdW-DF2": [9.7, 11.3, 12.3], "optB88-vdW": [8.7, 10.5, 11.6], "HSE06-D3(BJ)": [9.0, 10.8, 11.8], "ωB97M-V": [9.3, 11.0, 12.0], "spread": [1.0, 0.8, 0.7]}}}, "fastest_reaction_by_r²SCAN+rVV10_at_400_C": {"equation": "iPrOH → OiPr* + H*, by O–H scission, opening one of the face's Si–N bonds", "doubts": ["Some of these results are doubtful; see the notes after them."], "sort": "scission of its O–H bond", "lengths_at_its_top_Å": {"O–H, parting": 1.78, "N–Si, parting": 1.91, "H–N, forming": 1.03, "O–Si, forming": 2.4}, "bader_charge_of_the_gas's_atoms_at_its_end_e": -0.5, "barrier_eV": {"r²SCAN+rVV10": 1.32, "rev-vdW-DF2": 1.27, "optB88-vdW": 1.28, "ωB97M-V": 1.37}, "top_eV": {"r²SCAN+rVV10": 0.41, "optB88-vdW": 0.33, "HSE06-D3(BJ)": 0.48, "ωB97M-V": 0.49}, "vibrations": "calculated", "log10_prefactor_per_second_at_400_C": 11.7, "notes_on_the_results": {"doubts": ["By r²SCAN+rVV10 at 400 °C its product mostly falls back, so its rate rests on the assumed further step, and would be higher if that is quicker."]}}, "log10_rate_of_the_fastest_reaction_per_site_per_second": {"r²SCAN+rVV10": [-4.3, -4.2, -4.2], "rev-vdW-DF2": [-4.5, -4.7, -3.8], "optB88-vdW": [-3.5, -3.9, -3.4], "HSE06-D3(BJ)": [-5.0, -5.1, -4.2], "ωB97M-V": [-5.0, -4.4, -4.9], "spread": [1.2]}, "other_reactions": [{"equation": "NH₂* + iPrOH → OiPr* + NH₃", "r²SCAN+rVV10": {"top_eV": 0.72, "reaction_energy_with_the_by_product_in_the_gas_eV": -0.72}}]}}, "inhibitor_layers": {"Mo(110)": {"form": "a layer of C₃H₇O from iPrOH, held by O–Mo bonds (iPrOH → C₃H₇O* + ½ H₂)", "height_Å": 4.6, "bonds_to_the_face": {"O–Mo": {"for_each_molecule": 3.0, "mean_Å": 2.21}}, "share_of_the_face_hidden_from_above": 0.89, "widest_opening_from_above_Å": 1.2, "energy_of_adding_the_first_eV": {"r²SCAN+rVV10": -2.12, "rev-vdW-DF2": -1.96, "optB88-vdW": -2.04, "spread": "0.16 eV (8%)"}, "loss_by_heat": {"doubts": ["Some of these results are doubtful; see the notes after them."], "top_eV": {"r²SCAN+rVV10": 0.83, "rev-vdW-DF2": 0.69, "optB88-vdW": 0.68, "spread": "0.15 eV (18%)"}, "vibrations": "calculated and estimated", "log10_rate_of_crossing_its_top_per_molecule_per_second": {"r²SCAN+rVV10": [5.9, 7.6, 8.7], "rev-vdW-DF2": [7.2, 8.6, 9.5], "optB88-vdW": [7.3, 8.7, 9.6], "spread": [1.1, 0.9]}, "notes_on_the_results": {"doubts": ["By r²SCAN+rVV10 at 400 °C its product mostly falls back, so its rate of crossing is an upper limit on its decomposing by this path.", "In C₃H₇O* → C₃H₇* + O* nothing was followed to the gas. Its products lie where the path ended, which may be far above their lowest places. So the molecule may decompose nearly as fast as it crosses that top.", "The layer is crowded, in that its weakest molecule gains 0.5 eV less than a lone one in r²SCAN+rVV10. Any one molecule's loss can relieve that, so a fast loss may only thin the layer."]}}, "loss_by_H₂": {"equation": "C₃H₇O* + H₂ → iPrOH + H*", "doubts": ["Some of these results are doubtful; see the notes after them."], "top_eV": {"r²SCAN+rVV10": 0.38, "rev-vdW-DF2": 0.45, "optB88-vdW": 0.56, "spread": "0.18 eV (47%)"}, "reaction_energy_with_the_by_product_in_the_gas_eV": {"r²SCAN+rVV10": 0.77, "rev-vdW-DF2": 0.72, "optB88-vdW": 0.93, "spread": "0.21 eV (27%)"}, "vibrations": "calculated", "log10_rate_per_molecule_per_second": {"r²SCAN+rVV10": [-6.4, -1.9, 0.8], "rev-vdW-DF2": [-4.9, -0.8, 1.0], "optB88-vdW": [-5.2, -1.1, 0.4], "spread": [1.1, 0.6]}, "notes_on_the_results": {"doubts": ["Its path passes through a minimum at -1.63 eV in r²SCAN+rVV10, and its rate includes the wait there, with another state's vibrations standing in for that minimum's.", "One of its bonds parts where no saddle was located, so its saddle is that of another stage.", "The layer is crowded, in that its weakest molecule gains 0.5 eV less than a lone one in r²SCAN+rVV10. Any one molecule's loss can relieve that, so a fast loss may only thin the layer."]}}}, "Si₃N₄": {"form": "a layer of C₃H₇O and H from iPrOH, held by O–Si bonds, in which each molecule has opened one of the face's own bonds (iPrOH → C₃H₇O* + H*)", "doubts": ["Some of these results are doubtful; see the notes after them."], "molecules_in_the_cell": 2, "molecules_per_nm2": 1.7, "height_Å": 3.8, "bonds_to_the_face": {"O–Si": {"for_each_molecule": 1.0, "mean_Å": 1.65}}, "share_of_the_face_hidden_from_above": 0.41, "widest_opening_from_above_Å": 6.1, "widest_opening_with_one_missing_Å": 8.3, "face's_protons_left_in_the_cell": {"N–H": 17}, "energy_of_adding_the_first_eV": {"r²SCAN+rVV10": -1.88, "rev-vdW-DF2": -1.7, "optB88-vdW": -1.87, "HSE06-D3(BJ)": -1.83, "ωB97M-V": -1.88, "spread": "0.18 eV (10%)"}, "notes_on_the_results": {"doubts": ["By r²SCAN+rVV10 this form wouldn't be taken up in 100 s at 100 Pa and then stay for a second, between 100 and 300 °C, so the layer may not form.", "The layer that we call full hides 41% of the face, not counting the face's own groups, and has an opening 6.1 Å wide. One more molecule can be added, and only our criterion on its energy stops the layer there.", "Its first molecule's energy is -1.88 eV in r²SCAN+rVV10, where the separate calculation of its reactions on the clean face gave -1.16, at another site or in another pose or cell."]}}}, "precursor_on_a_full_layer": {"Mo(110)": {"note": "These take the layer as given, though r²SCAN+rVV10 doesn't show it to stay at 250 or 400 or 550 °C.", "cell": "1.54 nm², with 154 atoms in the slab and its layer, 2×2 k-points and a cutoff of 540 eV", "doubts": ["Some of these results are doubtful; see the notes after them."], "not_searched": ["No further reaction was searched, since in the learned potential the precursor reacts freely with the face itself."], "whole_molecule": {"held_by": "bonding of its Mo to the face's Mo and bonding of its Cl to the face's Mo", "shortest_distances_Å": {"its Mo to the face's Mo": 2.57}, "bader_charge_of_the_bound_molecule_e": -2.33, "binding_energy_eV": {"r²SCAN+rVV10": -4.96, "rev-vdW-DF2": -4.37, "optB88-vdW": -4.27, "spread": "0.69 eV (14%)"}, "vibrations": "estimated", "desorption": {"log10_prefactor_per_second_at_400_C": 18.1, "log10_rate_constant_per_second": {"r²SCAN+rVV10": [-28.4, -18.1, -11.5], "rev-vdW-DF2": [-22.8, -13.6, -7.9], "optB88-vdW": [-21.7, -12.8, -7.2], "spread": [6.7, 5.3, 4.3]}}}, "fastest_reaction_by_r²SCAN+rVV10_at_400_C": {"equation": "MoCl₅ → MoCl₄* + Cl*", "doubts": ["Some of these results are doubtful; see the notes after them."], "sort": "scission of its Mo–Cl bond", "lengths_at_its_top_Å": {"Mo–Cl, parting": 3.11}, "barrier_eV": "Its top lies below the bound state that is given.", "top_eV": {"r²SCAN+rVV10": -5.04, "rev-vdW-DF2": -4.44, "optB88-vdW": -4.36, "spread": "0.68 eV (13%)"}, "reaction_energy_eV": {"r²SCAN+rVV10": -5.2, "rev-vdW-DF2": -4.58, "optB88-vdW": -4.49, "spread": "0.71 eV (14%)"}, "vibrations": "from the clean face and estimated", "notes_on_the_results": {"doubts": ["By r²SCAN+rVV10 at 400 °C its product mostly falls back, so its rate rests on the assumed further step, and would be higher if that is quicker.", "The search moved inhibitors by up to 3.8 Å across the face, and the energies include that. No barrier to those moves was calculated, so the layer may block more than this shows.", "Other bonds changed too, or an inhibitor was pushed up, and the energies include that."]}}, "log10_rate_of_the_fastest_reaction_per_site_per_second": {"r²SCAN+rVV10": [2.3, 1.8], "rev-vdW-DF2": [2.0, 1.3], "optB88-vdW": [2.2, 1.7]}, "notes_on_the_results": {"doubts": ["The search moved inhibitors by up to 3.9 Å across the face, and the energies include that. No barrier to those moves was calculated, so the layer may block more than this shows."]}}, "Si₃N₄": "It wasn't calculated, since this layer isn't shown to stay at any of these temperatures, by any of the methods."}, "precursor_on_a_layer_with_one_molecule_missing": {"Mo(110)": {"note": "These take the layer as given, though r²SCAN+rVV10 doesn't show it to stay at 250 or 400 or 550 °C.", "cell": "1.54 nm², with 143 atoms in the slab and its layer, 2×2 k-points and a cutoff of 540 eV", "doubts": ["Some of these results are doubtful; see the notes after them."], "not_searched": ["No further reaction was searched, since in the learned potential the precursor reacts freely with the face itself."], "whole_molecule": {"held_by": "bonding of its Mo to the face's Mo and bonding of its Cl to the face's Mo", "shortest_distances_Å": {"its Mo to the face's Mo": 2.54}, "bader_charge_of_the_bound_molecule_e": -2.25, "binding_energy_eV": {"r²SCAN+rVV10": -5.46, "rev-vdW-DF2": -4.98, "optB88-vdW": -4.92, "spread": "0.54 eV (10%)"}, "vibrations": "estimated", "desorption": {"log10_prefactor_per_second_at_400_C": 18.1, "log10_rate_constant_per_second": {"r²SCAN+rVV10": [-33.3, -21.8, -14.6], "rev-vdW-DF2": [-28.6, -18.2, -11.6], "optB88-vdW": [-28.1, -17.8, -11.2], "spread": [5.2, 4.0, 3.4]}}}, "fastest_reaction_by_r²SCAN+rVV10_at_400_C": {"equation": "MoCl₅ → its products* (Mo–Cl parted)", "doubts": ["Some of these results are doubtful; see the notes after them."], "sort": "the reaction of a pose as DFT relaxed it", "reaction_energy_eV": {"r²SCAN+rVV10": -6.93, "rev-vdW-DF2": -6.36, "optB88-vdW": -6.34, "spread": "0.59 eV (9%)"}, "vibrations": "estimated", "notes_on_the_results": {"doubts": ["No barrier was found on the path to its product, so its rate is an upper limit.", "That nothing hinders its way from the gas is the learned potential's finding alone.", "The search moved inhibitors by up to 1.7 Å across the face, and the energies include that. No barrier to those moves was calculated, so the layer may block more than this shows."]}}, "log10_rate_of_the_fastest_reaction_per_site_per_second": {"r²SCAN+rVV10": [4.1, 4.1, 4.0], "rev-vdW-DF2": [4.1, 4.1, 4.0], "optB88-vdW": [4.1, 4.1, 4.0], "spread": [0.0, 0.0, 0.0]}, "other_reactions": [{"equation": "MoCl₅ → MoCl₄* + Cl*, where the product has changes beyond this equation (1 more Cl parted from the Mo)", "doubts": ["Some of these results are doubtful; see the notes after them."], "r²SCAN+rVV10": {"top_eV": -6.23, "reaction_energy_eV": -6.75}, "notes_on_the_results": {"doubts": ["Its saddle wasn't followed down to the reactants and the products.", "The search moved inhibitors by up to 1.8 Å across the face, and the energies include that. No barrier to those moves was calculated, so the layer may block more than this shows.", "Other bonds changed too, or an inhibitor was pushed up, and the energies include that."]}}], "notes_on_the_results": {"doubts": ["The search moved inhibitors by up to 3.9 Å across the face, and the energies include that. No barrier to those moves was calculated, so the layer may block more than this shows."]}}, "Si₃N₄": "It wasn't calculated, since this layer isn't shown to stay at any of these temperatures, by any of the methods."}, "comparison": {"about": "These are calculated steps on ideal slabs, and no forecast of whether or where a film grows, even where the methods agree. A rule that we built on such steps called 22 of 50 published cases of selective deposition rightly (44%), where always saying “no selectivity” gets 25. What follows comes from the same states as the rates above. The precursor's uptake is how often an empty site gains it for at least a second. Where the bound molecule stays that long, every collision is assumed to count, less any that a calculated saddle before that state turns back. Otherwise it's the collisions times the chance of its likeliest reaction that leaves its central atom there. It has a range where a product can fall back or carry that atom off, or where the whole molecule, if it ignored its neighbours, would fill most sites but leaves within a second, as the further step that uses that state up takes a second or no time. Where r²SCAN+rVV10 has a by-product leave within that second, its calculated exit is the further step, and gives no range. By our own criterion the inhibitor stays where a lone molecule takes the layer's form within 100 s at 100 Pa, and then can't return to the gas within a second. A form that loses an H to a metal, or an acidic one to a bare metallic nitride's N or a metal's adsorbed O (whose hop to the metal is assumed), stays instead unless it's over 0.2 eV uphill in free energy, with that H adsorbed or gone as H₂ at 0.1 Pa, and always where we lack the H's energy. The layer is then taken to be complete, unless heat removes one of its molecules, or takes one over the top of a scission on a metal (other than a β hydrogen's), within a second, which may only thin it, and the precursor then has no rate. Nor has it where a form that wouldn't last crosses such a top, or loses one of two fragments other than H, sooner than it returns to the gas. Otherwise, where no form stays the surface is taken to be clean, though a few molecules may still break there, and where only another form does, whose layer wasn't calculated, the precursor has no rate. A layer is full by our own cut-off on what a further molecule gains, and a missing molecule's site is as it was before the inhibitor came. Further bonds, cross-links and reactions of a molecule's leftover ligands are left out, and only a few sorts of loss were searched. A form that has given off a by-product is assumed not to return, though on a hydroxylated oxide it might, by taking a neighbouring OH's proton.", "the_inhibitor's_fate": {"Mo(110)": {"r²SCAN+rVV10": ["thins or decomposes", "thins or decomposes", "thins or decomposes"], "rev-vdW-DF2": ["thins or decomposes", "thins or decomposes", "thins or decomposes"], "optB88-vdW": ["thins or decomposes", "thins or decomposes", "thins or decomposes"]}, "Si₃N₄": {"r²SCAN+rVV10": ["doesn't stay by the paths that were found", "doesn't stay by the paths that were found", "doesn't stay by the paths that were found"], "rev-vdW-DF2": ["doesn't stay by the paths that were found", "doesn't stay by the paths that were found", "doesn't stay by the paths that were found"], "optB88-vdW": ["doesn't stay by the paths that were found", "doesn't stay by the paths that were found", "doesn't stay by the paths that were found"], "HSE06-D3(BJ)": ["doesn't stay by the paths that were found", "doesn't stay by the paths that were found", "doesn't stay by the paths that were found"], "ωB97M-V": ["doesn't stay by the paths that were found", "doesn't stay by the paths that were found", "doesn't stay by the paths that were found"]}}, "log10_of_the_precursor's_uptake_on_Mo(110)_over_that_on_Si₃N₄": {"without the inhibitor": {"r²SCAN+rVV10": [0.0, 0.1, 0.5], "rev-vdW-DF2": [0.0, 0.5, "0.4 to 1.4"], "optB88-vdW": [0.0, 0.0]}}, "at_400_C": {"without the inhibitor": "By r²SCAN+rVV10, on Mo(110) the precursor binds by 6.8 eV and stays, and is assumed to be taken up at every collision, which is an upper limit, as any barrier on its way in is left out. On Si₃N₄ the precursor is taken up by reacting (N–H* + MoCl₅ → N–MoCl₄* + HCl), at about 10^4 s⁻¹. On Si₃N₄ that uptake is an empty site's, but most sites hold the whole molecule, and so react at about 10^2 s⁻¹. Its calculated uptake is within tenfold on the two by all 3 methods. It's over 1 s⁻¹ on both by all 3 methods."}}, "run_times": {"about": "Measured hours of all the calculations that this pair draws on, most of which other records share. A card is a GPU.", "programs": ["dft", "dft", "PET-MAD-S 1.6.0", "simple-dftd3 1.7"], "r²SCAN+rVV10": {"core_hours": 1941.32}, "rev-vdW-DF2": {"core_hours": 289.68}, "optB88-vdW": {"core_hours": 205.94}, "HSE06-D3(BJ)": {"core_hours": 4.87, "card_hours": 0.1}, "ωB97M-V": {"core_hours": 10.96, "card_hours": 0.07}, "searches, and other runs": {"core_hours": 511.96, "card_hours": 0.2}}}